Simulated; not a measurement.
{"property": "binding of a point defect to a dislocation", "host": "Si", "host_structure": "diamond-cubic", "dislocation": "Frank partial of interstitial type", "burgers_vector": "1/3⟨111⟩, 3.14 Å long", "line": "⟨110⟩", "fault_plane": "{111}", "form": "5/7 ring, with every atom fourfold (rings as seen along the line)", "defect": "Cu in place of Si", "series": ["Substitutes for Si, and its vacancy, at the Frank partial of interstitial type in Si, by defect", "Cu in place of Si at the dislocations of Si, by dislocation", "Substitutional Cu at the Frank partial of interstitial type in diamond-cubic elements, by host"], "definition": "The defect's energy in the perfect crystal less that at its best place found at the core, each over the same cell without it, so that a positive value means attraction. The defect is defined by the atoms added and removed, and may take any shape. The main value has the Fermi level at the middle of each method's own gap, and on each side the charge that HSE06 makes stable there, among those found. The cores' own bands keep their filling.", "cell": "A periodic cell of 624 atoms, 15.4 Å long along the line, has two straight dislocations of opposite sign, joined by a ribbon of extrinsic stacking fault. Each lies 19 Å from the nearest other, and the cell was strained to cancel its mean stress, except along the line. One dislocation takes the defect.", "method": "Plane-wave PAW DFT in our DFT code, at 0 K, with no vibrations or spin–orbit coupling. Every run has a cutoff of 330 eV (the middle of its fade, and below the program's default for many elements) and Gaussian smearing of 0.01 eV. r²SCAN relaxed the structures, at its own lattice. The values in HSE06 and a dielectric-dependent r²SCAN hybrid (8.5% exact exchange, which is 1/ε∞ in r²SCAN) are single points on those. Each supercell's energy follows our DFT code's search for lower electronic states, magnetic ones included. The reference is a perfect supercell of 576 atoms with the same length along the line. Forces are under 0.02 eV/Å, at the k-point (¼, ¼, ¼). Charged cells have Kumagai and Oba's correction, with r²SCAN's static permittivity (a mean of 11.7), and the two cells are aligned by the potential at the atoms farthest from the cores. A charge counts only where our own test finds its carriers bound to the defect, and not spread through the cell or along a core. A carrier that only a hybrid's own relaxation would trap is missed.", "search": "At the core the learned potential PET-MAD made 66 relaxations, from unlike sites and from random leaps. At each charge of the main search another learned potential relaxed 46 starts. DFT relaxed 15 structures: the lowest of those and some sites picked for their strain or bonding, and at other charges its own lowest and some with a bond opened. The perfect crystal was searched likewise, with 8 in DFT.", "known_errors": "This kind of calculation missed its small check against measurements. In Si, r²SCAN binds neutral O 44% and neutral B 90% more strongly than measured, and neutral Au 53% more weakly, though measurements average over sites. A weaker check of sites, mostly against images of nitride alloys, passed with 9 of 10: in eight cases in GaN, AlN and diamond (four from one experiment) r²SCAN puts the solute on the observed side of the core, as its size alone would, and in GaN it picks the dislocation that gathers more Al, but not the one that gathers more Mg. Binding energies in other hosts, and the charge levels, are unchecked. In 15 repeats, a cell with 1.8 times the atoms changed r²SCAN's binding by 0.025 eV (3%) on average, and by up to 0.08 eV (20%) for a charged dopant in GaAs. In 5, a longer line changed it by 0.016 eV (1%) on average. In 29 random cases, two searches from different seeds, one twice as wide and neither with exchanges of atoms, gave main values within 0.05 eV in 25. For a vacancy and an interstitial in SiC they differed by 0.6 and 0.7 eV (19 and 66%). In 6 cases the energy at some charge differed by over 0.1 eV, so the other charges and the levels are less sure. On 67 bindings in 14 semiconductors, r²SCAN in VASP differed by 0.024 eV (2%) on average, and at most by 0.18 eV (43%), for Cu in InP. That leaves out five in which VASP ended in another spin state, and those in which it gave no value. In 58 tests of r²SCAN, PBEsol and RPBE on small cells, these settings gave forces within 0.5% of those at 600 eV with the default cores.", "charge": {"at_the_core": -1, "in_the_perfect_crystal": -1}, "binding_energy_eV": {"r²SCAN": 2.12, "HSE06": 2.38, "dielectric-dependent r²SCAN hybrid": 2.24}, "agreement": "All find attraction. They span 0.26 eV, or 12% of their mean size.", "by_charge": {"+3": {"r²SCAN at the core": "leaves holes in a band", "r²SCAN in the perfect crystal": "leaves holes in a band"}, "+1": {"r²SCAN at the core": "5 Si at 2.31–2.53 Å, 0.0 μB, but not stable while the clean core is neutral, so the core itself may hold these carriers", "r²SCAN in the perfect crystal": "4 Si at 2.31–2.32 Å, 0.0 μB"}, "0": {"r²SCAN at the core": "5 Si at 2.31–2.54 Å, 1.0 μB, but not stable while the clean core is neutral, so the core itself may hold these carriers", "r²SCAN in the perfect crystal": "4 Si at 2.30–2.31 Å, 1.0 μB"}, "−1": {"r²SCAN at the core": "4 Si at 2.34–2.37 Å, 0.0 μB", "r²SCAN in the perfect crystal": "4 Si at 2.28 Å, 0.0 μB", "binding_eV": {"r²SCAN": 2.12, "HSE06": 2.38}}, "−2": {"r²SCAN at the core": "not calculated", "r²SCAN in the perfect crystal": "4 Si at 2.26–2.27 Å, 1.0 μB"}, "−3": {"r²SCAN at the core": "not calculated", "r²SCAN in the perfect crystal": "4 Si at 2.24 Å, 0.0 μB, and metastable, as freeing carriers to a band gains 0.31 eV"}}, "charge_levels": {"about": "Transitions between the charges that count, in eV above the perfect crystal's valence edge, so with no shallow, hydrogen-like ones. HSE06 has only the charges that r²SCAN makes stable in or near its gap, at the core or in the crystal. The core's are given only within the window in which the clean core stays neutral, as judged by the clean array's bands and by opening a bond to trap two carriers.", "r²SCAN": {"crystal's_gap": 0.77, "in_the_perfect_crystal": {"+1/0": 0.09, "0/−1": 0.3, "−1/−2": 0.74}, "window": [0.16, 0.42], "at_the_core": "none found", "binding_eV_with_the_Fermi_level_at_the_window's_ends": [1.97, 2.12]}, "HSE06": {"crystal's_gap": 1.15, "in_the_perfect_crystal": {"+1/0": 0.17, "0/−1": 0.45, "−1/−2": 0.97}, "window": [0.19, 0.8], "at_the_core": "none found", "binding_eV_with_the_Fermi_level_at_the_window's_ends": [2.12, 2.38]}}, "by_place": {"about": "r²SCAN's binding at each unlike place that it relaxed, with the charge −1 there and in the perfect crystal.", "columns": ["x from the core's middle (Å)", "y", "the clean site's volume (% over the crystal's)", "nearest atoms", "binding (eV)"], "rows": [[-1.9, -1.2, 5.0, "4 Si at 2.34–2.37 Å", 2.12], [-0.1, -0.3, -2.9, "5 Si at 2.27–2.72 Å", 1.93], [0.2, 0.8, -3.9, "5 Si at 2.26–2.62 Å", 1.34], [2.1, 1.0, -11.9, "6 Si at 2.34–2.53 Å", 0.93], [-2.7, 2.3, 10.2, "4 Si at 2.34–2.43 Å", 0.67], [8.2, 10.2, 0.0, "4 Si at 2.28–2.29 Å", 0.18, "between the dislocations"]]}, "structures_in_r²SCAN": {"about": "Of the main states. Atoms are given in Å from the guest, with z along the line, and at the core y normal to {111}. The crystal's nearest neighbours are 2.36 Å apart. A Löwdin charge depends on its basis, and suits only a comparison of the two places.", "clean_core": {"period_ang": 3.85, "in_7.70_ang_of_line": {"rings_of_3_4_5_or_7_atoms": {"5": 4, "7": 6}, "atoms_without_their_four_usual_neighbours": {}}, "shortest_and_longest_bonds_ang": {"Si–Si": [2.26, 2.54]}, "least_and_greatest_bond_angle_deg": [86, 133]}, "at_the_core": {"ang_from_the_core's_middle": 2.2, "side": "away from the extra half-plane (stretched)", "clean_site's_Voronoi_volume_percent_over_the_crystal's": 5.0, "clean_site's_neighbours": {"Si": 4}, "electron's_potential_energy_at_the_clean_site_over_the_far_atoms'_eV": -0.25, "nearest_atoms": "4 Si at 2.34–2.37 Å", "ang_off_its_site": 0.2, "host_atoms_that_moved_over_0.3_bonds": 0, "Lowdin_charge_e": 0.72, "moment_added_to_the_cell_muB": 0.0, "charge_correction_eV": 0.06, "atoms": ["Cu 0.00 0.00 0.00", "Si -1.12 1.04 -1.78", "Si 1.81 0.77 1.31", "Si -0.68 1.12 1.98", "Si 0.18 -2.36 -0.16", "Si 2.35 1.97 -0.65", "Si 1.96 0.75 -2.70", "Si -3.06 0.24 1.79", "Si -0.08 0.00 -3.63", "Si -2.10 -3.07 -0.19", "Si -3.33 0.26 -2.04", "Si 3.57 -0.88 1.46", "Si 1.09 -3.47 1.73", "Si 0.02 0.03 4.07", "Si -0.88 3.60 1.76", "Si 1.10 -3.50 -2.06", "Si -0.96 3.52 -2.15"]}, "in_the_perfect_crystal": {"nearest_atoms": "4 Si at 2.28 Å", "ang_off_its_site": 0.01, "host_atoms_that_moved_over_0.3_bonds": 0, "Lowdin_charge_e": 0.78, "moment_added_to_the_cell_muB": 0.0, "charge_correction_eV": 0.07, "atoms": ["Cu 0.00 0.00 0.00", "Si -0.09 2.28 -0.15", "Si 1.20 -0.68 -1.82", "Si 1.04 -0.90 1.82", "Si -2.18 -0.68 0.14", "Si 1.13 -3.05 -1.88", "Si 3.26 -0.05 1.88", "Si -2.20 -3.05 0.05", "Si 2.15 3.09 -0.05", "Si -1.11 3.09 1.84", "Si -3.29 0.02 -1.84", "Si 0.00 -0.05 3.78", "Si 0.04 0.02 -3.78", "Si 1.13 -3.21 1.98", "Si 3.40 0.00 -1.97", "Si -3.41 0.00 1.98", "Si -1.14 3.21 -1.98"]}}, "run_times": ["r²SCAN relaxation of the host alone in the dipole's cell, with a search for lower electronic states, in our DFT code (624 atoms): 403 s on 32 vCPUs (AMD EPYC).", "a search of a defect's sites and shapes, with the learned potential PET-MAD, 2 runs (576 to 624 atoms): 173 to 386 s each on 16 vCPUs (AMD EPYC, Intel Xeon).", "r²SCAN relaxation of the defect in the dipole's cell, with a search for lower electronic states, in our DFT code, 15 runs (624 atoms): 43 to 100 s each on one H100.", "relaxations with a learned potential, and not DFT, 10 runs (576 to 624 atoms): 3 to 22 s each on one shared H100.", "r²SCAN relaxation of the host after the guest has left, in the dipole's cell, with a search for lower electronic states, in our DFT code, 3 runs (624 atoms): 31 to 36 s each on one H100.", "HSE06 single point of the defect in the dipole's cell, with a search for lower electronic states, in our DFT code, 2 runs (624 atoms): 69 s each on one H100.", "HSE06 single point of the host alone in the dipole's cell, with a search for lower electronic states, in our DFT code (624 atoms): 51 s on one H200.", "r²SCAN relaxation of carriers that the clean core traps, in the dipole's cell, with a search for lower electronic states, in our DFT code, 2 runs (624 atoms): 420 to 443 s each on 32 vCPUs (AMD EPYC).", "dielectric-dependent r²SCAN hybrid single point of the defect in the dipole's cell, with a search for lower electronic states, in our DFT code (624 atoms): 77 s on one H100.", "dielectric-dependent r²SCAN hybrid single point of the host alone in the dipole's cell, with a search for lower electronic states, in our DFT code (624 atoms): 70 s on one H100.", "r²SCAN relaxation of the host alone in the perfect supercell, with a search for lower electronic states, in our DFT code (576 atoms): 321 s on 32 vCPUs (AMD EPYC).", "r²SCAN relaxation of the defect in the perfect supercell, with a search for lower electronic states, in our DFT code, 8 runs (576 atoms): 46 to 87 s each on one H100.", "HSE06 single point of the defect in the perfect supercell, with a search for lower electronic states, in our DFT code, 5 runs (576 atoms): 63 to 137 s each on one H100.", "HSE06 single point of the host alone in the perfect supercell, with a search for lower electronic states, in our DFT code (576 atoms): 47 s on one H100.", "dielectric-dependent r²SCAN hybrid single point of the defect in the perfect supercell, with a search for lower electronic states, in our DFT code (576 atoms): 117 s on one H100.", "dielectric-dependent r²SCAN hybrid single point of the host alone in the perfect supercell, with a search for lower electronic states, in our DFT code (576 atoms): 56 s on one H200."]}